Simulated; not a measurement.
{"formula": "C8H10Cl2N6Zn", "space_group": "C2/c", "property": "spin–orbit splittings at the band edges", "method": {"name": "r²SCAN with spin–orbit coupling", "program": "dft", "known_error": "In our tests on 11 semiconductors with no atom heavier than tellurium, r²SCAN's split-off energies were typically 5% under the measured ones (in Carrier and Wei, arXiv:cond-mat/0403409), while its gaps are usually too narrow, and its spin splittings have had only one test against measurement (Sakano et al., arXiv:1205.3005)."}, "notes": ["The bands, and so the gap, were made self-consistent with spin–orbit coupling, with no atom moved.", "The crystal has an inversion, which with time reversal keeps every level twofold, so no band's spins are split.", "Coordinates of k are in the reciprocal axes of the conventional cell.", "The remaining notes are on the crystal's structure and ground state.", "In a crystal of molecules, the gap in r²SCAN+rVV10 was typically 35 to 45% narrower than by G₀W₀ in our tests."], "structure": {"cell": {"a": 17.045, "b": 6.163, "c": 11.306, "beta": 98.39}, "sites": [["Zn", "4e", 0, 0.045, 0.25], ["C", "8f", 0.0798, 0.4261, 0.3738], ["C", "8f", 0.1453, 0.444, 0.9236], ["C", "8f", 0.1656, 0.1803, 0.3084], ["C", "8f", 0.2285, 0.3085, 0.3563], ["N", "8f", 0.091, 0.2429, 0.3179], ["N", "8f", 0.1347, 0.2619, 0.9841], ["N", "8f", 0.2197, 0.495, 0.4128], ["H", "8f", 0.0196, 0.4755, 0.3805], ["H", "8f", 0.0796, 0.2019, 0.9849], ["H", "8f", 0.1826, 0.1697, 0.0178], ["H", "8f", 0.1728, 0.0299, 0.2625], ["H", "8f", 0.2111, 0.2412, 0.6501], ["Cl", "8f", 0.0562, 0.1589, 0.6211]], "relaxed_in": "r²SCAN+rVV10", "starting_structure": "a measured one from the Crystallography Open Database"}, "values": {"r²SCAN_gap_without_the_coupling_eV": 2.32, "r²SCAN_gap_with_the_coupling_eV": 2.32, "valence_top_at": "zone-boundary point k = (1, 0, 0)", "conduction_bottom_at": "zone-boundary point k = (1, 0, 0)", "valence_spin_splitting_meV": 0, "valence_spin_splitting_coefficient_α_eV_Å": 0, "conduction_spin_splitting_meV": 0, "conduction_spin_splitting_coefficient_α_eV_Å": 0}, "ground_state": {"method": "r²SCAN+rVV10", "program": "dft", "energy_above_hull_meV_per_atom": 177, "magnetic_order": "none"}, "notes_on_the_results": {"notes": ["Without the coupling, neither edge is a threefold level that lies clear of the other bands, so no split-off energy is given.", "The remaining notes are on the crystal's structure and ground state.", "Its volume ends 6% smaller than in the measured structure from which it began. The calculation leaves out thermal and zero-point expansion."]}, "run_times": {"this_property": ["r²SCAN single point, 2 runs (54 atoms): 9 s (16 k-points) and 21 s (72 k-points) on 16 vCPUs (Intel Xeon).", "r²SCAN single point with band energies, 3 runs (54 atoms, 16 k-points): from 14 s (bands at 25 k-points) to 23 s (bands at 10 k-points) on 16 vCPUs (Intel Xeon), summing to 54 s.", "r²SCAN+SOC single point with band energies (54 atoms, 16 k-points, with a search for the band edges over many further k-points): 36 s on 16 vCPUs (Intel Xeon).", "Together these used 32 vCPU-minutes."]}}